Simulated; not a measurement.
{"stack": "amorphous HfO₂ between Ti₃AlC(001) electrodes", "model": "The clean cell has 285 atoms and an area of 139 Å², with sides of 11.8 and 11.8 Å. It repeats the electrode and the oxide with no vacuum, so it's a shorted capacitor with two interfaces, whose outer planes of metal are 18.5 Å apart. The electrode is 5 atomic planes of cubic antiperovskite Ti₃AlC(001), ending in its planes of Ti and Al, as a stand-in for TiAlC. It has r²SCAN's lattice. The oxide has its exact formula, with no further oxygen for the electrode. So thin a glass lies partly in layers along the electrodes. The learned potential PET-MAD melted the oxide and cooled it over 19 ps to its bulk's density, with springs that kept the electrode whole and the layers from mixing. r²SCAN took the lowest of 3 such stacks, tried 14 local disturbances on it (none of the last round lowered it by over 0.06 eV), and relaxed its atoms and period. It is one model, and a real interface has many structures. A barrier comes from a straight line through the oxide's inner potentials, extended towards the metal, though in a glass they can bend. ", "method": "Plane-wave PAW DFT, with waves that fade out about a cutoff of 510 eV and end at 561, a shifted 2×2×1 k-mesh and 0.2 eV of Gaussian smearing, extrapolated to none. The meta-GGA r²SCAN relaxed all the atoms. The screened hybrid HSE06, the meta-GGA LAK and the GGA PBEsol are single points on its structures. Each functional's last run had a search for lower electronic states, and a free spin unless a note says otherwise. A hybrid gives the oxide the widest gap of these, and is the least suited to the metal. The edges of amorphous HfO₂ are the mean highest filled and lowest empty levels of 6 bulk cells of about 110 atoms. They lie in its bands' tails, lack spin–orbit coupling, and in HSE06 scatter by 0.10 and 0.05 eV. Learned potentials quenched those cells, which were picked from more for a low energy and a wide gap, and DFT relaxed them. The edges are lined up by the potential at the oxide's inner atoms, and followed along its slope to 2 Å from the metal's outer plane.", "known_errors": "Against 10 measured barriers for electrons, in stacks with stoichiometric interfaces, HSE06 was 1.34 eV off on average (42% of their size), mostly too low. That failed our check, as it did no better between like cases than predicting no change. Against 8 measured barriers for electrons, in stacks with oxidised interfaces, HSE06 was 0.80 eV off on average (25% of their size), mostly too low. That failed our check, as it did no better between like cases than predicting no change. A defect's shift of the barrier had the measured sign in 9 of 9 cases in HSE06, as a median over sites, though 7 of those medians were under 0.1 eV. No formation energy or size of a shift was checked.", "notes": ["In r²SCAN and PBEsol the oxide's inner atoms hold a little charge at the Fermi level, in the tails of the electrode's states or in states of their own.", "With a free spin HSE06 makes a false magnet of this electrode (0.10 μB on its average atom), so its values here have no spin."], "barriers_from_the_fermi_level_eV": {"interface 1": {"electrons": {"HSE06": 1.19, "LAK": 0.94, "r²SCAN": 0.91, "PBEsol": 0.75}, "holes": {"HSE06": 4.36, "LAK": 3.65, "r²SCAN": 3.54, "PBEsol": 3.14}}, "interface 2": {"electrons": {"HSE06": 0.87, "LAK": 0.63, "r²SCAN": 0.61, "PBEsol": 0.49}, "holes": {"HSE06": 4.69, "LAK": 3.95, "r²SCAN": 3.84, "PBEsol": 3.4}}}, "rise_of_an_electron's_energy_towards_interface_2_eV_per_nm": {"HSE06": {"amorphous HfO₂": -0.22}, "LAK": {"amorphous HfO₂": -0.21}, "r²SCAN": {"amorphous HfO₂": -0.2}, "PBEsol": {"amorphous HfO₂": -0.18}}, "bader_electrons_gained_by_the_electrode_per_nm2_of_interface": {"HSE06": -3.32, "LAK": -3.08, "r²SCAN": -3.3, "PBEsol": -3.38}, "states_at_the_fermi_level_per_eV_and_oxide_atom_by_distance_from_interface_1": {"HSE06": {"2 Å": 0.068, "5 Å": 0.005, "7 Å": 0.0, "9 Å": 0.0, "11 Å": 0.0, "14 Å": 0.013, "16 Å": 0.106}, "LAK": {"2 Å": 0.098, "5 Å": 0.007, "7 Å": 0.0, "9 Å": 0.0, "11 Å": 0.001, "14 Å": 0.018, "16 Å": 0.133}, "r²SCAN": {"2 Å": 0.113, "5 Å": 0.009, "7 Å": 0.0, "9 Å": 0.0, "11 Å": 0.001, "14 Å": 0.021, "16 Å": 0.149}, "PBEsol": {"2 Å": 0.137, "5 Å": 0.013, "7 Å": 0.002, "9 Å": 0.002, "11 Å": 0.004, "14 Å": 0.03, "16 Å": 0.186}}, "atoms_with_over_0.2_muB": {"LAK": {"Ti6": 0.24, "Ti12": 0.62, "Ti15": -0.3, "Ti81": 0.22, "Ti90": -0.3}, "r²SCAN": {"Ti12": 0.56, "Ti15": -0.21}}, "bonds_from_the_electrode_to_the_oxide_in_r²SCAN": {"interface 1": {"Al–Hf": {"per_nm2": 2.9, "mean_angstrom": 2.94}, "Al–O": {"per_nm2": 2.9, "mean_angstrom": 1.88}, "Ti–Hf": {"per_nm2": 0.7, "mean_angstrom": 2.84}, "Ti–O": {"per_nm2": 6.5, "mean_angstrom": 2.14}}, "interface 2": {"Al–Hf": {"per_nm2": 4.3, "mean_angstrom": 3.04}, "Al–O": {"per_nm2": 3.6, "mean_angstrom": 1.87}, "Ti–Hf": {"per_nm2": 1.4, "mean_angstrom": 3.08}, "Ti–O": {"per_nm2": 7.2, "mean_angstrom": 2.06}}}, "structure_in_r²SCAN": {"lattice_angstrom": [[11.787, 0.0, 0.0], [0.0, 11.787, 0.0], [0.623, -0.485, 26.71]], "atoms_angstrom": ["Ti 10.50 -0.31 -0.06", "Ti 10.30 5.17 -0.17", "Al 10.19 2.45 0.03", "Ti 7.32 2.29 -0.02", "Al 7.43 -0.71 0.02", "Ti 4.52 -1.02 -0.10", "Al 10.60 8.26 -0.19", "Ti 7.27 7.97 -0.12", "Al 7.40 5.14 0.24", "Ti 4.77 5.19 -0.03", "Al 4.38 2.13 0.08", "Ti 1.20 2.01 -0.05", "Al 1.63 -0.93 0.07", "Al 4.54 7.98 0.17", "Ti 1.81 8.12 0.01", "Al 1.48 5.09 -0.01", "Ti 11.86 0.72 2.21", "C 10.38 -0.73 2.00", "Ti 11.85 6.66 1.82", "Ti 11.84 3.70 1.93", "C 10.37 5.18 1.96", "Ti 8.88 3.72 2.12", "Ti 8.93 0.80 1.93", "C 7.41 2.21 2.06", "Ti 5.94 0.71 1.96", "C 4.47 -0.78 1.99", "Ti 11.88 9.59 1.99", "Ti 8.94 9.59 1.78", "Ti 8.97 6.70 1.94", "C 7.46 8.10 1.97", "Ti 5.98 6.61 2.20", "Ti 5.92 3.63 2.15", "C 4.48 5.12 2.04", "Ti 2.98 3.67 1.87", "Ti 2.99 0.67 2.06", "C 1.53 2.19 1.99", "Ti 5.99 9.57 2.00", "Ti 3.06 9.49 2.20", "Ti 2.97 6.55 2.03", "C 1.55 8.08 2.08", "Ti 10.23 -0.78 4.09", "Ti 10.52 5.23 4.06", "Al 10.36 2.23 4.10", "Ti 7.41 2.06 4.13", "Al 7.44 -0.73 4.09", "Ti 4.62 -0.71 4.11", "Al 10.40 8.12 4.05", "Ti 7.54 8.25 4.05", "Al 7.47 5.13 4.10", "Ti 4.34 5.04 4.12", "Al 4.47 2.17 4.11", "Ti 1.59 2.33 4.07", "Al 1.53 -0.77 4.11", "Al 4.50 8.06 4.10", "Ti 1.44 7.93 4.13", "Al 1.52 5.12 4.10", "Ti 11.79 0.79 6.06", "C 10.37 -0.72 6.16", "Ti 11.88 6.62 6.38", "Ti 11.88 3.71 6.31", "C 10.39 5.17 6.13", "Ti 8.95 3.63 6.14", "Ti 8.86 0.72 6.36", "C 7.42 2.20 6.21", "Ti 5.93 0.72 6.32", "C 4.47 -0.77 6.21", "Ti 11.83 9.56 6.12", "Ti 8.86 9.62 6.30", "Ti 8.93 6.65 6.05", "C 7.42 8.10 6.12", "Ti 5.97 6.60 5.97", "Ti 5.95 3.65 6.15", "C 4.50 5.12 6.21", "Ti 3.08 3.59 6.34", "Ti 3.01 0.71 6.13", "C 1.53 2.20 6.11", "Ti 5.98 9.59 6.25", "Ti 3.05 9.52 6.04", "Ti 2.99 6.55 6.21", "C 1.55 8.09 6.20", "Ti 10.41 -0.85 8.27", "Ti 10.17 5.22 8.20", "Al 10.38 2.24 8.21", "Ti 7.40 2.43 8.29", "Al 7.33 -0.69 8.24", "Ti 4.21 -0.86 8.33", "Al 10.31 8.10 8.05", "Ti 7.43 7.91 8.20", "Al 7.45 5.21 7.95", "Ti 4.84 5.04 8.31", "Al 4.43 2.02 8.21", "Ti 1.52 2.08 8.16", "Al 1.49 -0.71 7.95", "Al 4.57 7.93 7.99", "Ti 1.78 8.46 8.22", "Al 1.69 5.11 8.10", "O 12.43 -1.68 22.60", "Hf 1.85 -0.80 20.93", "Hf 5.03 4.41 18.40", "O 5.44 0.50 19.49", "O 3.73 3.14 22.50", "O 13.84 1.56 15.01", "O 6.87 8.40 22.27", "O 10.72 -4.54 19.38", "O 6.08 5.35 20.12", "O 9.53 1.33 11.83", "Hf -1.20 -1.98 15.94", "Hf 10.05 6.06 12.44", "O 3.66 9.20 12.76", "O 8.28 5.24 11.42", "Hf 8.96 -0.15 13.03", "O 4.54 2.42 12.09", "Hf 6.55 6.15 10.78", "O 16.78 -4.25 11.16", "O 5.13 13.13 23.65", "Hf 12.83 3.09 14.05", "O 8.73 7.64 12.51", "Hf 4.62 7.52 13.46", "O 14.99 -1.23 22.76", "Hf 9.63 1.54 21.34", "Hf 3.66 11.76 24.59", "O 14.51 10.73 15.21", "O 11.12 7.84 16.63", "O 19.44 1.93 20.74", "O 13.94 3.59 12.13", "O 7.13 7.40 18.28", "O 12.50 4.93 15.27", "O -0.54 14.09 14.79", "O 3.45 0.88 21.12", "Hf 4.12 4.31 12.67", "O 6.79 0.92 16.47", "O 12.62 12.53 21.81", "Hf 2.48 -1.82 11.19", "O 10.69 10.93 24.68", "O 12.26 9.70 20.06", "O 8.07 6.12 21.43", "Hf 5.95 9.53 11.05", "Hf 4.15 6.44 24.29", "Hf 4.94 -1.45 18.72", "O 4.08 1.12 9.92", "Hf 8.40 16.22 17.40", "Hf 11.93 6.91 9.94", "Hf 10.41 3.81 23.56", "O 7.72 1.76 24.59", "O -1.58 10.79 10.24", "O 6.18 -0.47 22.07", "O 4.69 7.62 20.69", "Hf 1.01 11.48 13.55", "O 4.73 4.96 10.61", "Hf 14.61 -2.90 16.12", "O 8.41 4.64 23.66", "O 10.54 2.63 10.06", "Hf 4.52 4.79 21.55", "Hf 5.95 12.81 11.01", "Hf 4.58 10.82 13.98", "O 8.50 -3.22 19.99", "O 8.36 -1.09 23.28", "Hf 15.61 14.32 15.77", "O 10.57 3.96 12.39", "O 12.37 3.84 22.60", "O 8.96 1.93 18.01", "O 10.51 13.45 23.09", "Hf 6.90 1.50 18.36", "O 6.82 10.60 14.56", "Hf -1.88 0.03 18.59", "O 8.44 -4.10 24.69", "O 6.20 -2.20 20.19", "Hf 7.52 6.61 23.30", "O 6.62 5.26 16.64", "Hf 9.34 -2.82 10.77", "O 3.66 -0.19 17.68", "O 4.80 2.99 20.10", "O 13.83 2.75 20.00", "O 3.57 9.98 20.27", "O 2.24 4.53 24.86", "O 6.99 3.54 18.70", "O 5.75 5.66 12.98", "O 9.67 3.69 21.43", "O 19.20 -3.70 10.24", "O 10.33 3.09 25.36", "O 1.64 -6.49 9.92", "O 8.59 8.98 16.34", "Hf 5.79 7.51 16.68", "O 9.56 11.51 16.54", "O 7.32 2.41 10.28", "Hf 6.85 15.30 24.28", "Hf 10.67 5.34 20.24", "O 1.37 -4.08 22.56", "O 7.95 3.23 15.76", "O 6.89 7.20 14.93", "O 4.74 6.38 17.97", "O 2.19 7.09 24.81", "Hf 7.04 5.02 14.59", "O -1.96 -2.91 22.26", "O 14.87 6.32 12.59", "Hf 9.11 8.00 18.12", "O 2.97 11.73 12.74", "O 4.84 0.97 14.75", "Hf 1.12 5.82 23.41", "Hf 1.91 2.45 21.98", "O 8.09 10.09 12.01", "Hf 12.26 8.35 18.40", "O 5.67 6.04 22.84", "Hf 1.67 0.08 16.82", "O 11.29 5.31 24.59", "Hf 6.78 1.88 14.49", "Hf 11.25 0.70 10.86", "O 5.39 11.17 12.17", "Hf 3.33 7.12 19.27", "Hf 8.03 -1.77 21.36", "O 4.93 14.17 17.59", "Hf 14.35 5.68 15.88", "O 16.11 6.50 15.33", "Hf -0.16 8.35 21.49", "O 13.65 -3.73 10.60", "Hf 9.82 1.98 16.03", "O 5.30 10.53 24.58", "O 4.18 -1.71 10.16", "O 0.02 4.30 19.09", "O -0.27 12.84 17.37", "O 10.66 5.31 10.10", "O 11.18 7.06 13.99", "O 0.40 5.86 12.00", "O 2.04 7.59 14.77", "O 1.64 0.30 19.14", "O -1.54 4.01 16.60", "O 16.78 4.44 24.65", "Hf 8.71 3.15 11.65", "O 3.53 5.19 19.79", "O 13.14 -0.19 10.93", "Hf 3.56 2.99 24.71", "O 1.37 -1.97 17.29", "O 11.96 1.03 25.68", "O 2.17 1.53 23.89", "O 11.31 -5.56 21.91", "O 0.21 11.12 15.36", "O 6.71 -0.59 9.95", "O 4.02 -3.52 23.36", "Hf 7.88 8.73 13.93", "Hf 15.17 6.57 10.22", "Hf 4.83 9.46 21.93", "Hf 2.07 9.02 23.92", "O 2.97 4.00 14.49", "O 3.96 8.69 17.85", "O 9.54 -1.83 14.25", "Hf 6.88 -0.09 24.18", "O 8.70 1.03 14.62", "O 5.43 3.52 14.69", "O 7.87 11.43 18.50", "O 10.44 -2.02 18.13", "Hf 3.52 1.47 19.05", "Hf 12.06 3.95 10.87", "O 9.37 11.42 20.65", "O 13.07 2.26 10.09", "O -0.41 8.26 24.75", "Hf 10.66 5.90 15.66", "O 9.13 5.55 14.34", "O 3.48 4.32 16.99", "O 7.14 1.06 12.66", "O 7.58 3.48 13.27", "Hf 7.65 4.09 20.67", "O 3.05 5.65 22.62", "O 10.99 11.40 12.69", "Hf 12.90 -4.28 12.98", "Hf 14.47 1.59 11.45", "O 1.74 -0.90 24.91", "O 4.65 8.96 15.15", "Hf 12.08 0.22 23.77", "O -0.86 7.92 11.42", "O 6.18 8.69 12.92", "O 13.26 7.44 19.89", "O 6.27 3.50 22.21", "Hf 9.68 9.27 24.29", "Hf 12.35 2.44 18.71", "Hf 5.37 13.31 21.58", "O 12.90 -2.25 12.84", "O 10.87 1.56 19.82", "O 8.94 -6.82 19.30", "Hf 7.55 -0.95 16.42", "O 12.58 1.61 12.58", "O 2.25 2.06 17.43", "O -2.60 6.28 17.03", "O 2.01 7.09 17.35", "Hf 6.74 7.39 20.30", "O 6.16 9.66 17.24"]}, "run_times": ["relaxation with r²SCAN (285 atoms): 162 s on 16 vCPUs (AMD EPYC).", "single point with r²SCAN, 2 runs (285 atoms): 2,310 to 3,974 s each on 32 vCPUs (AMD EPYC).", "relaxation with r²SCAN (285 atoms): 1,094 s on 32 vCPUs (AMD EPYC).", "single point with HSE06, 2 runs (285 atoms): 116 to 978 s each on one H200.", "single point with LAK (285 atoms): 3,416 s on 32 vCPUs (AMD EPYC).", "single point with PBEsol (285 atoms): 959 s on 32 vCPUs (Intel Xeon)."]}